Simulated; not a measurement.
{"material": "amorphous Zr₉₃Y₇ oxide", "nominal_atomic_percent": {"O": 66.27, "Y": 2.36, "Zr": 31.37}, "how_its_cells_were_made": "The learned potential PET-MAD-S 1.6 cooled 6 melts of about 100 atoms (starting temperature 3600 to 4100 K) at 80 to 90 K/ps, with its pressure corrected to DFT's, to 45% of their starting temperature, and then to 300 K in a few ps. VASP, in r²SCAN+rVV10 without spin, then relaxed each glass's atoms and volume at 0 K. Springs kept the hot anions from pairing. So fast a quench leaves more disorder than a real glass has, and the composition may really crystallise or unmix.", "cell": "Number 6 of 6. One cell's values scatter about the glass's.", "atoms_in_the_cell": {"O": 67, "Y": 2, "Zr": 32}, "structure": {"method": "A learned potential's quench, last relaxed in r²SCAN+rVV10 by our DFT code.", "cubic_cell_side_angstrom": 10.757, "positions_angstrom": {"O": [[5.08, 7.0, 8.04], [3.39, 2.42, 6.71], [0.57, 5.95, 9.71], [0.41, 0.09, 4.06], [3.92, 7.81, 6.07], [5.57, 2.03, 8.23], [8.62, 0.83, 3.93], [9.09, 8.44, 1.43], [0.63, 2.25, 6.07], [0.73, 10.67, 1.03], [2.41, 10.38, 8.97], [4.62, 0.79, 10.45], [0.62, 4.14, 4.05], [2.36, 8.6, 3.85], [1.7, 8.0, 7.71], [9.02, 7.01, 8.54], [3.58, 4.89, 6.26], [4.75, 6.62, 1.31], [0.63, 2.06, 2.53], [1.19, 6.06, 5.74], [5.59, 4.34, 4.54], [7.05, 6.83, 6.18], [8.58, 5.76, 0.42], [5.12, 10.09, 8.34], [6.93, 4.15, 1.72], [3.8, 0.33, 3.7], [3.01, 9.75, 1.41], [3.41, 8.01, 9.99], [2.38, 5.82, 2.88], [3.13, 4.5, 0.42], [6.51, 10.17, 0.71], [10.48, 8.29, 3.97], [9.04, 0.62, 1.45], [5.52, 4.34, 9.89], [3.06, 1.77, 1.52], [5.87, 9.91, 5.46], [3.18, 5.29, 8.78], [4.71, 6.86, 3.99], [4.39, 3.67, 2.35], [9.03, 3.07, 0.67], [7.61, 9.32, 9.3], [3.25, 2.66, 9.33], [10.7, 8.69, 9.8], [0.84, 3.55, 0.67], [10.39, 10.71, 6.97], [9.6, 0.59, 9.46], [7.79, 0.83, 7.61], [8.91, 2.53, 6.03], [8.03, 9.2, 4.05], [5.06, 8.94, 2.62], [6.26, 1.78, 5.44], [1.39, 7.71, 1.12], [10.54, 5.85, 2.02], [6.08, 4.53, 7.16], [8.79, 3.28, 3.33], [8.04, 9.09, 6.8], [2.77, 2.88, 4.15], [10.21, 7.97, 6.51], [7.24, 6.51, 2.86], [5.84, 1.52, 2.61], [3.12, 10.18, 6.45], [0.83, 4.43, 7.63], [6.46, 6.96, 10.1], [0.56, 2.35, 9.24], [9.35, 5.92, 4.39], [6.72, 2.17, 0.05], [8.43, 3.34, 8.62]], "Y": [[6.9, 8.04, 1.22], [1.03, 9.37, 5.75]], "Zr": [[4.72, 2.43, 4.15], [1.79, 3.96, 5.81], [10.03, 1.86, 7.74], [1.75, 9.32, 10.53], [8.72, 5.14, 2.52], [3.62, 8.6, 7.92], [0.37, 6.51, 7.68], [7.76, 2.03, 2.06], [9.54, 9.87, 2.85], [10.27, 2.19, 4.36], [1.94, 0.46, 2.67], [3.16, 7.66, 2.21], [5.5, 5.35, 2.81], [4.32, 3.85, 7.9], [7.14, 2.83, 6.99], [6.53, 0.37, 9.53], [4.49, 6.24, 10.04], [4.3, 9.19, 4.64], [7.55, 0.04, 5.62], [4.82, 10.73, 1.65], [3.7, 0.88, 8.05], [10.25, 7.01, 0.31], [5.12, 6.13, 5.88], [0.6, 6.4, 3.87], [7.63, 4.1, 10.32], [10.54, 1.72, 0.35], [7.13, 7.6, 8.22], [2.12, 3.78, 2.29], [1.61, 4.13, 9.66], [4.51, 2.82, 0.3], [9.45, 9.57, 8.41], [8.63, 7.66, 5.19]]}}, "density": {"method": "The volume that VASP's r²SCAN+rVV10 gave after the learned potential's quench.", "known_error": "It was 4% from the measured density (root mean square) in 45 oxide glasses and dense films.", "g_per_cm3": 5.56}, "thermal_conductivity": {"method": "Calculated by the harmonic theory of Allen and Feldman, in r²SCAN+rVV10 without spin, by our plane-wave PAW DFT code. That relaxed the cell's atoms again at its volume, to 0.003 eV/Å, and found its force constants by perturbation theory, at 500 eV and Γ. They were interpolated to 4×4×4 wavevectors, with the long-ranged forces of the Born charges. A mode's diffusivity sums its couplings to the others by the heat flux, and we gave that sum's delta function a Gaussian's standard deviation of 1.1 meV, which is four spacings of the lower half of the modes. The modes have Bose–Einstein statistics, and the structure is frozen at every temperature. Anharmonicity, the long free paths of sound waves, any electrons' heat and a film's interfaces are left out.", "known_error": "It usually reads low, and it failed its check on films. For about 55 bulk oxide glasses at room temperature, it gave a median 0.8 of the measured value, and 0.65 to 1.1 for eight in ten. About a quarter of those were measured as diffusivities, which we multiplied by our own heat capacities. For 19 oxide and nitride films the median was 0.8 too, but that range was 0.5 to 1.6, and it predicted the changes between one laboratory's films no better than assuming none. In–Zn and In–Ga–Zn oxides read 0.45 to 0.75, and no oxide of Hf or Zr could be checked. Other temperatures are nearly unchecked, and the cold values can be much lower still, as Si₃N₄'s was at 100 K.", "at_300_k_w_per_m_k": 1.06, "along_x_y_and_z_at_300_k_w_per_m_k": [1.05, 1.06, 1.06], "by_temperature_w_per_m_k": {"100 K": 0.516, "150 K": 0.731, "200 K": 0.883, "250 K": 0.987, "300 K": 1.06, "400 K": 1.14, "500 K": 1.19, "600 K": 1.22}}, "dielectric_response": {"method": "Perturbation theory in r²SCAN+rVV10 by our DFT code, on a shifted 2×2×2 mesh, with the ions' part from the harmonic modes at Γ. One soft mode can dominate that part in a cell.", "known_error": "These weren't themselves checked against measurements. In 356 oxide cells both constants were a median 2% above those of a method in VASP, whose static constant erred by about 25% against measured oxides. That one was 1.6 to 1.8 times too high for five of nine films with much La or Zr, and only 0.4 to 0.6 of the four highest measured constants, those of Nb₂O₅, SrTa₂O₆, LaLuO₃ and a bismuth borate.", "electronic_dielectric_constant": 4.75, "static_dielectric_constant": 27.2, "mean_born_charges_e": {"O": -2.58, "Y": 4.05, "Zr": 5.15}}, "run_times": ["r²SCAN+rVV10 relaxation, perturbation theory with a field and Allen–Feldman sums in our DFT code (101 atoms): 529 s on 16 vCPUs (AMD EPYC)."]}